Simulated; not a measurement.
{"formula": "MgCo2(PO4)2", "space_group": "P2_1/c", "property": "effective masses", "method": {"name": "r²SCAN+U without spin–orbit coupling or phonons, as the bare bands' conductivity masses, averaged over each edge's carriers at 300 K", "program": "The DFT code and BoltzTraP2 26.3.1"}, "notes": ["A carrier's mass is the harmonic mean over directions.", "The distance to the next band is the least at one k-point, among the states within 0.1 eV of the edge.", "The moments are held in their order, which a real crystal may have lost at 300 K. Another order, even of nearly the same energy, can halve or double a heavy mass.", "Values are capped at 50 mₑ. A heavier mass is only rough, and the interpolation's noise can make it far too light.", "These masses can depend strongly on the U, and with the same U two codes differed by a quarter in one of our tests. Real carriers in such a crystal may hop as small polarons, which are left out.", "The remaining notes are on the crystal's structure and ground state.", "In our tests on oxides, the gap in r²SCAN with a U missed measured ones by 0.5 eV on average, and was about as often too wide as too narrow.", "r²SCAN+U can choose the wrong magnetic order, or give one to a crystal that really has none."], "caution": "Some of these results are doubtful; see the notes after them.", "values": {"electron_mass_mₑ": "over 50", "electron_masses_by_direction_mₑ": {"at 24° from [101]": 34, "at 10° from [10−1]": "over 50", "along b": "over 50"}, "electron_density_of_states_mass_mₑ": 20, "effective_density_of_conduction_states_at_300_K_per_cm3": 2.3e+21, "distance_to_the_next_conduction_band_of_its_spin_eV": 0.0, "hole_mass_mₑ": 35, "hole_masses_by_direction_mₑ": {"at 22° from the normal to the bc plane": 23, "along b": 25, "along [10−1]": "over 50"}, "hole_density_of_states_mass_mₑ": 22, "effective_density_of_valence_states_at_300_K_per_cm3": 2.5e+21, "distance_to_the_next_valence_band_of_its_spin_eV": 0.0}, "structure": {"cell": {"a": 5.08, "b": 8.299, "c": 8.801, "beta": 120.46}, "sites": [["Mg", "2a", 0, 0, 0], ["Co", "4e", 0.0242, 0.1405, 0.6163], ["P", "4e", 0.3394, 0.6941, 0.3012], ["O", "4e", 0.1909, 0.6369, 0.7415], ["O", "4e", 0.196, 0.5791, 0.141], ["O", "4e", 0.2608, 0.6388, 0.4394], ["O", "4e", 0.3139, 0.1948, 0.1221]], "relaxed_in": "r²SCAN+U (U = 2.3 eV on Co)", "starting_structure": "a calculated one from the Materials Project"}, "ground_state": {"method": "r²SCAN+U", "program": "dft", "energy_above_hull_meV_per_atom": 0, "magnetic_order": "antiferromagnetic"}, "notes_on_the_results": {"notes": ["Electrons: 33.8 mₑ at 24° from [101], 93 at 10° from [10−1] and 110 along b, with a harmonic mean of 61. Their density-of-states mass, with all bands and valleys, is 20.3 mₑ. At the edge's own wavevector, the next band of its spin lies 0.06 eV higher. Among the states within 0.1 eV of the edge, that vertical distance falls to zero.", "Holes: 22.7 mₑ at 22° from the normal to the bc plane, 24.6 along b and 540 along [10−1], with a harmonic mean of 34.7. Their density-of-states mass, with all bands and valleys, is 21.6 mₑ. At the edge's own wavevector, the next band of its spin lies 0.10 eV lower. Among the states within 0.1 eV of the edge, that vertical distance falls to zero.", "The magnetic cell is twice as large as the crystal's primitive cell. That folds the bands, so the next band can be the same one, brought from another wavevector.", "The interpolation failed our checks on a uniform k-mesh of 100 points, so these masses are from one of 252, with any finer points near the band edges."], "on_the_method": {"known_error": "We have no test on magnets or on bands as narrow as its electrons' and holes', whose masses depend strongly on the functional and the U, and whose real carriers often hop as small polarons."}}, "run_times": {"this_property": ["r²SCAN+U single point with band energies, 16 runs (52 atoms, 72 k-points, spin-polarised): from 50 s (bands at 1 k-point) to 4.5 min (bands at 160 k-points) on 16 vCPUs (AMD EPYC), summing to 41 min.", "BoltzTraP2, band interpolation and Boltzmann transport, 2 runs (52 atoms, 32 bands): 5 s (47 irreducible k-points) and 11 s (395 irreducible k-points) on 4 vCPUs (Intel Xeon).", "Together these used 11 vCPU-hours."]}}